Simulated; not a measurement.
{"formula": "FePt", "space_group": "Cm", "property": "magnetic moments under pressure", "method": {"name": "r²SCAN, from cells of slightly less and more volume with the shape and atoms relaxed, at 0 K", "program": "dft", "known_error": "In our tests of r²SCAN on three strongly magnetic metals, the net moment's fall with pressure was within 12% of the measured one in two of them, but three times too small in YFe₂, and in 29 crystals whose d ln m/d ln V was 1 or more, another meta-GGA found no magnetic order in half, and typically differed by a factor of two in the rest."}, "notes": ["The values leave out spin–orbit coupling.", "The remaining notes are on the crystal's structure and ground state.", "r²SCAN puts the magnetic metals Cr, Fe and Co too low in energy beside many of their compounds, so one that has been made can seem unstable, most of all where that element is among its competing phases.", "r²SCAN can give a metal moments that are too large, or that the real one lacks, and can choose the wrong order."], "caution": "Some of these results are doubtful; see the notes after them.", "values": {"log_moment_slope_with_log_volume": 0.53, "hydrostatic_bulk_modulus_GPa": 187}, "measured": ["Measured on FePt (L1_0 tetragonal, P4/mmm): bulk modulus 231 GPa (300 K, high-pressure synchrotron powder XRD).", "Measured on FePt (P4/mmm): bulk modulus 208.1 GPa (293 K, electromagnetic acoustic resonance)."], "structure": {"cell": {"a": 9.942, "b": 2.737, "c": 6.52, "beta": 108.26}, "sites": [["Fe", "2a", 0, 0, 0], ["Fe", "2a", 0.0537, 0, 0.5939], ["Fe", "2a", 0.3751, 0, 0.287], ["Pt", "2a", 0.3463, 0, 0.673], ["Pt", "2a", 0.6493, 0, 0.3269], ["Pt", "2a", 0.7181, 0, 0.942]], "relaxed_in": "r²SCAN", "starting_structure": "a calculated one from the Alexandria database"}, "ground_state": {"method": "r²SCAN", "program": "dft", "energy_above_hull_meV_per_atom": 92, "magnetic_order": "ferromagnetic"}, "notes_on_the_results": {"notes": ["With 2% less and more volume (steps of 0.02 in ln V), and the shape and atoms relaxed, in the same magnetic order, the pressure changes by +3.74 and −3.76 GPa, which is a bulk modulus of 187 GPa. Each 1% of volume changes a by 0.27%, b by 0.29% and c by 0.55%, and the angles too.", "The integral of the spin density's size, which is 1.92 μB per atom, changes by −1.20% when squeezed and by +0.93% when stretched, so d ln m/d ln V is 0.53. The net moment changes by −0.041 and +0.032 μB per formula unit.", "Its elastic constants didn't settle whether the structure is mechanically stable, and these results are for it with its symmetry kept.", "The remaining notes are on the crystal's structure and ground state.", "The crystal lies 92 meV per atom above another structure of this formula, a measured one (COD 1540807) in space group P4/mmm."]}, "run_times": {"this_property": ["r²SCAN relaxation in a fixed cell, 9 runs (6 atoms, 1,120 k-points, spin-polarised): from 39 s to 3.1 min (both of those: 5 steps) on 16 vCPUs, summing to 16 min."]}}